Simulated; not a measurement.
{"series": "Ions by the loss of X from Ga(hmds)X2, in the gas", "what_changes": "the ligand X", "about": "These values are gathered from the members' own records, and the series may have further members that aren't given here. A pair of members is compared in the methods that have both. The methods disagree on it if two put it in opposite orders, each by more than any stated margin, and it's otherwise too close to tell if one is within that margin. Signs are counted likewise. A percentage is null where the mean size is within the margin. Agreement between methods doesn't show that they're right.", "quantities": [{"quantity": "the threshold at 0 K of dissociative attachment, with the electron on what is lost, in eV", "methods_and_checks": ["A threshold is the least energy that an electron has to bring for the parts at rest, with no barrier or resonance calculated, and a negative one means that the step gives out energy. Single points in PySCF, in a triple-zeta basis with diffuse functions (quadruple zeta for CCSD(T)), on ωB97X-D3(BJ) structures, with a shared spin–orbit shift and, unless the value is vertical, zero-point energy. A member may never have been made. Each ion has the lowest form that any start reached. Other isomers weren't searched for, and may lie lower. Thresholds of attachment aren't checked against measurements."], "members": [{"member": "e⁻ + GaH2(hmds) → GaH(hmds) + H⁻ (X = H)", "ωB97M-V": 2.62, "PBE0-D3(BJ)": 2.65, "r²SCAN-D4": 2.57, "B2GP-PLYP-D3(BJ)": 2.8}, {"member": "e⁻ + GaMe2(hmds) → GaMe(hmds) + CH3⁻ (X = Me)", "ωB97M-V": 3.18, "PBE0-D3(BJ)": 3.2, "r²SCAN-D4": 3.08, "B2GP-PLYP-D3(BJ)": 3.23}, {"member": "e⁻ + GaCl2(hmds) → GaCl(hmds) + Cl⁻ (X = Cl)", "ωB97M-V": 0.73, "PBE0-D3(BJ)": 0.75, "r²SCAN-D4": 0.69, "B2GP-PLYP-D3(BJ)": 0.8}], "agreement": {"margin": 0.05, "all methods": {"on_each_member's_sign": {"agree": 3, "disagree": 0}, "on_each_pair's_order": {"agree": 3, "disagree": 0}}, "PBE0-D3(BJ) against ωB97M-V": {"on_each_member's_sign": {"agree": 3, "disagree": 0}, "on_each_pair's_order": {"agree": 3, "disagree": 0}, "mean_difference": 0.0233, "mean_absolute_difference_as_percent_of_the_mean_size": 1.1, "mean_absolute_difference_in_changes_between_members_as_percent_of_their_mean_size": 0.4}, "r²SCAN-D4 against ωB97M-V": {"on_each_member's_sign": {"agree": 3, "disagree": 0}, "on_each_pair's_order": {"agree": 3, "disagree": 0}, "mean_difference": -0.0633, "mean_absolute_difference_as_percent_of_the_mean_size": 2.9, "mean_absolute_difference_in_changes_between_members_as_percent_of_their_mean_size": 2.4}, "B2GP-PLYP-D3(BJ) against ωB97M-V": {"on_each_member's_sign": {"agree": 3, "disagree": 0}, "on_each_pair's_order": {"agree": 3, "disagree": 0}, "mean_difference": 0.1, "mean_absolute_difference_as_percent_of_the_mean_size": 4.6, "mean_absolute_difference_in_changes_between_members_as_percent_of_their_mean_size": 5.3}}}, {"quantity": "the threshold at 0 K of dissociative ionisation, in eV", "methods_and_checks": ["A threshold is the least energy that an electron has to bring for the parts at rest, with no barrier or resonance calculated, and a negative one means that the step gives out energy. Single points in PySCF, in a triple-zeta basis with diffuse functions (quadruple zeta for CCSD(T)), on ωB97X-D3(BJ) structures, with a shared spin–orbit shift and, unless the value is vertical, zero-point energy. A member may never have been made. Each ion has the lowest form that any start reached. Other isomers weren't searched for, and may lie lower. The check that follows covers only the members that are marked as within it. On 16 measured thresholds of dissociative ionisation (of halomethanes, three hydrides and three carbonyls), ωB97M-V is off by a mean of 0.25 eV (2.1%), which passes the limit of 3% that was set beforehand, as do its trends."], "members": [{"member": "e⁻ + GaH2(hmds) → GaH(hmds)⁺ + H + 2 e⁻ (X = H)", "ωB97M-V": 9.21, "PBE0-D3(BJ)": 9.06, "r²SCAN-D4": 9.14, "B2GP-PLYP-D3(BJ)": 9.13}, {"member": "e⁻ + GaMe2(hmds) → GaMe(hmds)⁺ + CH3 + 2 e⁻ (X = Me)", "ωB97M-V": 8.69, "PBE0-D3(BJ)": 8.56, "r²SCAN-D4": 8.45, "B2GP-PLYP-D3(BJ)": 8.62}, {"member": "e⁻ + GaCl2(hmds) → GaCl(hmds)⁺ + Cl + 2 e⁻ (X = Cl)", "ωB97M-V": 10.78, "PBE0-D3(BJ)": 10.71, "r²SCAN-D4": 10.77, "B2GP-PLYP-D3(BJ)": 10.76}], "agreement": {"margin": 0.05, "all methods": {"on_each_member's_sign": {"agree": 3, "disagree": 0}, "on_each_pair's_order": {"agree": 3, "disagree": 0}}, "PBE0-D3(BJ) against ωB97M-V": {"on_each_member's_sign": {"agree": 3, "disagree": 0}, "on_each_pair's_order": {"agree": 3, "disagree": 0}, "mean_difference": -0.117, "mean_absolute_difference_as_percent_of_the_mean_size": 1.2, "mean_absolute_difference_in_changes_between_members_as_percent_of_their_mean_size": 3.8}, "r²SCAN-D4 against ωB97M-V": {"on_each_member's_sign": {"agree": 3, "disagree": 0}, "on_each_pair's_order": {"agree": 3, "disagree": 0}, "mean_difference": -0.107, "mean_absolute_difference_as_percent_of_the_mean_size": 1.1, "mean_absolute_difference_in_changes_between_members_as_percent_of_their_mean_size": 11.0}, "B2GP-PLYP-D3(BJ) against ωB97M-V": {"on_each_member's_sign": {"agree": 3, "disagree": 0}, "on_each_pair's_order": {"agree": 3, "disagree": 0}, "mean_difference": -0.0567, "mean_absolute_difference_as_percent_of_the_mean_size": 0.6, "mean_absolute_difference_in_changes_between_members_as_percent_of_their_mean_size": 2.9}}}, {"quantity": "the threshold at 0 K of dissociative attachment, with the electron on what remains, in eV", "methods_and_checks": ["A threshold is the least energy that an electron has to bring for the parts at rest, with no barrier or resonance calculated, and a negative one means that the step gives out energy. Single points in PySCF, in a triple-zeta basis with diffuse functions (quadruple zeta for CCSD(T)), on ωB97X-D3(BJ) structures, with a shared spin–orbit shift and, unless the value is vertical, zero-point energy. A member may never have been made. Each ion has the lowest form that any start reached. Other isomers weren't searched for, and may lie lower. Thresholds of attachment aren't checked against measurements."], "members": [{"member": "e⁻ + GaH2(hmds) → GaH(hmds)⁻ + H (X = H)", "ωB97M-V": 1.64, "PBE0-D3(BJ)": 1.63, "r²SCAN-D4": 1.67, "B2GP-PLYP-D3(BJ)": 1.69}, {"member": "e⁻ + GaMe2(hmds) → GaMe(hmds)⁻ + CH3 (X = Me)", "ωB97M-V": 1.63, "PBE0-D3(BJ)": 1.66, "r²SCAN-D4": 1.49, "B2GP-PLYP-D3(BJ)": 1.65}, {"member": "e⁻ + GaCl2(hmds) → GaCl(hmds)⁻ + Cl (X = Cl)", "ωB97M-V": 1.64, "PBE0-D3(BJ)": 1.76, "r²SCAN-D4": 1.78, "B2GP-PLYP-D3(BJ)": 1.73}], "agreement": {"margin": 0.05, "all methods": {"on_each_member's_sign": {"agree": 3, "disagree": 0}, "on_each_pair's_order": {"agree": 0, "disagree": 0, "too_close_to_tell": 3}}, "PBE0-D3(BJ) against ωB97M-V": {"on_each_member's_sign": {"agree": 3, "disagree": 0}, "on_each_pair's_order": {"agree": 0, "disagree": 0, "too_close_to_tell": 3}, "mean_difference": 0.0467, "mean_absolute_difference_as_percent_of_the_mean_size": 3.3, "mean_absolute_difference_in_changes_between_members_as_percent_of_their_mean_size": null}, "r²SCAN-D4 against ωB97M-V": {"on_each_member's_sign": {"agree": 3, "disagree": 0}, "on_each_pair's_order": {"agree": 0, "disagree": 0, "too_close_to_tell": 3}, "mean_difference": 0.01, "mean_absolute_difference_as_percent_of_the_mean_size": 6.3, "mean_absolute_difference_in_changes_between_members_as_percent_of_their_mean_size": null}, "B2GP-PLYP-D3(BJ) against ωB97M-V": {"on_each_member's_sign": {"agree": 3, "disagree": 0}, "on_each_pair's_order": {"agree": 0, "disagree": 0, "too_close_to_tell": 3}, "mean_difference": 0.0533, "mean_absolute_difference_as_percent_of_the_mean_size": 3.3, "mean_absolute_difference_in_changes_between_members_as_percent_of_their_mean_size": null}}}]}